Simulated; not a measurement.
{"property": "energy of a planar fault in a random alloy", "host": "Ir", "host_structure": "fcc", "alloy": "Ir(1−x)Pt(x) at x = 0.25", "fault": "intrinsic stacking fault on (1 1 1)", "series": ["The intrinsic stacking fault on (1 1 1) in fcc Ir(1−x)Pt(x)"], "definition": "The energy is the excess over the same cell before it slips, for each unit of area. It's the mean over six planes, each slipped in turn, with no atoms changing places, and so with no segregation. The alloy is taken as random, in the host's structure, and needn't be stable so.", "method": "r²SCAN, with plane waves and PAW, in a leaning periodic cell of 72 atoms with no vacuum, and one fault in its 13 Å. The cell is a special quasirandom one of our own making, with as many guests in each plane, annealed so that their pairs, and the changes in those on slipping, are near a random alloy's. Its volume and atoms were relaxed. After each slip the atoms and the cell's height relaxed again. The plane waves faded out smoothly about a cutoff of 570 eV, with Gaussian smearing of 0.2 eV, and energies are taken to zero width. It was relaxed on 3×3×2 k-points, and its energy is on 6×6×4. The DFT code's search for lower electronic states ran on each final structure, on the coarser mesh, and included magnetic ones. PBEsol and RPBE repeated every slip as single points on r²SCAN's structures, at 330 and 330 eV. The structures were scaled by 0.996 for PBEsol and 1.011 for RPBE, which brings the pure host to that functional's own volume. There is no spin–orbit coupling, and no vibration or temperature. r²SCAN took 3 such cells, from different seeds, and the energy is their mean. The other methods took the first alone, and add r²SCAN's change from that to the mean. The details below are the first's.", "known_errors": "The changes from the pure host missed their check against six measured alloys, of Cu, Ag, Ni and Ge. All fell, as measured, but five fell too far, and the median error was 91% (19 mJ/m²). In Cu that can take the energy below zero, where the measured ones stay positive. The one semiconductor was GeSi, whose measured change is within its own error. Real alloys needn't be random. Denser k-meshes moved three metallic alloys' energies by about 2 mJ/m² or less, which is up to a third of a small one. Six pure metals in this short cell were within 3 mJ/m² of their own records, which is 16% for Ag. Dilute cells from different seeds can be alike, and then understate the error. ", "fault_energy_mJ_per_m2": {"r2SCAN": 401, "PBEsol": 361, "RPBE": 328}, "agreement": "The methods agree on the sign. They span 73, or 20% of their mean size.", "by_cell_r2SCAN_mJ_per_m2": [400, 404, 398], "by_slip_mJ_per_m2": {"r2SCAN": [420, 393, 427, 381, 386, 391], "PBEsol": [380, 355, 386, 341, 347, 352], "RPBE": [346, 322, 353, 310, 314, 318]}, "standard_deviation_of_single_slips_r2SCAN_mJ_per_m2": 19.2, "at_the_fault_r2SCAN": {"on_the_coarser_mesh_mJ_per_m2": 390, "expansion_along_the_normal_ang": 0.02, "bonds_across_a_plane": {"Ir–Ir": {"count": 20.3, "mean_ang": 2.752}, "Ir–Pt": {"count": 13.3, "mean_ang": 2.778}, "Pt–Pt": {"count": 2.3, "mean_ang": 2.79}}}, "before_the_slip_r2SCAN": {"a_ang": 3.869, "a_over_the_host's": 1.0062, "bonds_in_the_cell": {"Ir–Ir": {"count": 243.0, "mean_ang": 2.724}, "Ir–Pt": {"count": 162.0, "mean_ang": 2.749}, "Pt–Pt": {"count": 27.0, "mean_ang": 2.767}}, "mean_bader_charges_e": {"Ir": 0.04, "Pt": -0.13}, "cell_ang": [[8.207, -4.738, 0.0], [0.0, 9.477, 0.0], [0.0, 0.0, 13.402]], "atoms_ang": ["Ir 1.397 0.823 1.147", "Ir 2.747 3.147 1.131", "Ir 4.084 0.794 1.106", "Ir 5.430 3.175 1.080", "Pt 6.844 0.779 1.108", "Pt 0.021 7.885 1.121", "Ir 1.397 5.480 1.116", "Ir 2.762 -1.574 1.139", "Ir 4.094 5.526 1.095", "Ir 5.438 -1.568 1.126", "Pt 6.823 -3.918 1.108", "Ir 0.016 3.152 1.111", "Ir 2.710 1.578 3.367", "Ir 4.080 3.942 3.334", "Pt 5.454 1.570 3.347", "Pt 6.842 3.957 3.343", "Ir 0.046 6.289 3.377", "Ir 1.397 -0.778 3.354", "Pt 2.749 6.314 3.347", "Ir 4.106 -0.789 3.341", "Ir 5.476 -3.122 3.359", "Ir 6.850 -0.810 3.364", "Ir 0.018 1.613 3.343", "Ir 1.357 3.931 3.337", "Pt 0.032 0.029 5.597", "Ir 1.395 2.385 5.561", "Ir 2.766 0.012 5.555", "Ir 4.069 2.360 5.591", "Ir 5.460 -0.042 5.616", "Pt 6.830 2.333 5.605", "Ir 0.009 4.731 5.564", "Ir 1.385 7.085 5.566", "Ir 2.705 4.732 5.603", "Ir 4.108 -2.354 5.592", "Pt 5.438 4.749 5.595", "Ir 6.831 -2.345 5.563", "Ir 1.380 0.815 7.823", "Ir 2.757 3.164 7.762", "Ir 4.130 0.808 7.798", "Ir 5.446 3.150 7.845", "Ir 6.828 0.762 7.847", "Pt -0.015 7.894 7.829", "Ir 1.374 5.529 7.804", "Pt 2.744 -1.557 7.813", "Ir 4.087 5.539 7.831", "Ir 5.474 -1.587 7.809", "Ir 6.809 -3.947 7.850", "Pt 0.000 3.143 7.804", "Pt 2.730 1.562 10.041", "Pt 4.121 3.961 10.055", "Ir 5.495 1.559 10.048", "Ir 6.843 3.942 10.063", "Ir -0.025 6.324 10.044", "Ir 1.355 -0.806 10.035", "Ir 2.746 6.339 10.051", "Ir 4.129 -0.815 10.059", "Ir 5.494 -3.137 10.045", "Ir 6.805 -0.782 10.068", "Ir -0.031 1.552 10.049", "Pt 1.350 3.967 10.065", "Pt -0.011 0.021 12.268", "Ir 1.354 2.402 12.318", "Pt 2.748 -0.012 12.298", "Ir 4.116 2.379 12.313", "Ir 5.478 0.000 12.258", "Ir 6.792 2.367 12.254", "Ir -0.014 4.728 12.293", "Pt 1.376 7.062 12.276", "Ir 2.752 4.721 12.306", "Ir 4.138 -2.396 12.287", "Ir 5.456 4.742 12.288", "Ir 6.829 -2.316 12.267"]}, "run_times": ["r²SCAN relaxation of the perfect crystal, in the DFT code (1 atoms): 14 s on 8 vCPUs (AMD EPYC).", "r²SCAN relaxation and single point of the perfect alloy, in the DFT code, 3 runs (72 atoms): 1,147 to 1,866 s each on 16 vCPUs (AMD EPYC).", "r²SCAN relaxation and single point of the alloy, slipped on one plane, in the DFT code, 18 runs (72 atoms): 875 to 1,532 s each on 16 vCPUs (AMD EPYC).", "PBEsol search for the perfect crystal's volume, in the DFT code (1 atoms): 5 s on 8 vCPUs (AMD EPYC).", "PBEsol single points on r²SCAN's structures, in the DFT code, 7 runs (72 atoms): 201 to 225 s each on 16 vCPUs (AMD EPYC).", "RPBE search for the perfect crystal's volume, in the DFT code (1 atoms): 4 s on 8 vCPUs (AMD EPYC).", "RPBE single points on r²SCAN's structures, in the DFT code, 7 runs (72 atoms): 215 to 236 s each on 16 vCPUs (AMD EPYC)."]}